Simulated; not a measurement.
{"material": "amorphous Si₀.₈La₀.₂O₁.₉ on Ge", "family": "amorphous insulators on silicon, germanium and other cubic channels", "design": {"channel": "Ge", "host": "Si", "guest": "La", "share": 0.2, "nitrogen": 0}, "what": "one cell of amorphous Si₀.₈La₀.₂O₁.₉", "formula": "La8O76Si32", "method": "Quenched from the melt with the learned potential PET-MAD, which also gave the vibrations, and relaxed with its cell in r²SCAN (our DFT code). The gap with vibrations is from one snapshot, so its difference from the gap at rest is noisy. A gap is at Γ. It passes over one filled level for every 20 anions, and up to as many empty ones that are spread over fewer than ten atoms. The optical permittivity is from r²SCAN in VASP.", "check_against_measurements": {"summary": "This method failed its check, against internal photoemission from one group on 12 channels and photoemission from seven groups on silicon. Between channels, a change in the insulator's conduction edge over the channel's valence edge was 0.68 eV off (root mean square), where 0.5 was allowed and predicting no change gives 0.70. A change of insulator was 0.69 eV off for electrons, against 0.64, and 0.87 for holes, against 0.92. Without silica, both were about twice as far off as predicting no change. Against internal photoemission, the conduction edges of insulators other than silica lay 0.5 eV too low on silicon, on average, and 0.5 eV too high on germanium. Barriers for holes were 0.7 eV too high on average, and Al₂O₃'s and HfO₂'s on silicon 0.9 to 2.3 eV too high. Nine of the alloy channels weren't compared, SiGe among them. The channel's gap, which the barrier for electrons subtracts, is unchecked, as are the density, the permittivity and the bonds.", "properties": {}}, "caveats": ["By our own rule, a cell is partly crystallised if its cations' strongest Bragg peak is over half a perfect crystal's. Glassy ones have 0.15 to 0.4 of it, and some lie between.", "The hybrid's gaps of these glasses can miss those of real films by about 2 eV either way. Silica's is 9.9 eV against a measured 8.9 (Afanas'ev and Stesmans, 2000)."], "quench_ps": 13.8, "partly_crystallised": false, "density_g_cm3": 3.162, "optical_permittivity_zz": 2.519, "gap_ev": {"r2scan": 5.127, "hse06": 6.353, "dielectric_dependent_pbe0": 8.552, "dielectric_dependent_pbe0_with_vibrations": 8.24}, "cations": {"La": {"anions_around": 6.375, "median_bond_angstrom": 2.499}, "Si": {"anions_around": 4.0, "median_bond_angstrom": 1.626}}, "largest_force_left_ev_angstrom": 0.043, "structure_from_learned_potential": {"lattice_angstrom": [[11.971, 0.0, 0.0], [0.0, 11.971, 0.0], [0.0, 0.0, 11.971]], "sites_fractional": [["O", 0.6935, 0.9087, 0.0032], ["O", 0.3423, 0.9429, 0.8115], ["O", 0.8553, 0.6813, 0.5099], ["O", 0.6455, 0.2749, 0.1561], ["Si", 0.5631, 0.9141, 0.9652], ["Si", 0.9837, 0.123, 0.4086], ["La", 0.5637, 0.4382, 0.496], ["Si", 0.12, 0.4051, 0.1298], ["O", 0.1575, 0.2758, 0.1304], ["O", 0.8315, 0.7665, 0.8923], ["O", 0.7434, 0.5944, 0.6756], ["Si", 0.9584, 0.027, 0.9113], ["O", 0.6317, 0.5927, 0.2498], ["O", 0.8339, 0.2287, 0.757], ["La", 0.2469, 0.7843, 0.4231], ["Si", 0.2188, 0.9378, 0.1582], ["La", 0.2491, 0.0826, 0.9188], ["O", 0.7467, 0.9105, 0.3792], ["O", 0.5088, 0.3776, 0.3103], ["Si", 0.2794, 0.3614, 0.6398], ["O", 0.5524, 0.2625, 0.5998], ["Si", 0.5162, 0.7942, 0.5452], ["O", 0.9067, 0.9584, 0.8052], ["Si", 0.4511, 0.3206, 0.9717], ["O", 0.0576, 0.1796, 0.3088], ["O", 0.8742, 0.0894, 0.3334], ["Si", 0.2858, 0.229, 0.4478], ["O", 0.7193, 0.0295, 0.1815], ["O", 0.1958, 0.0748, 0.1623], ["O", 0.9554, 0.3803, 0.8406], ["O", 0.4065, 0.4151, 0.8836], ["O", 0.0819, 0.5673, 0.8302], ["O", 0.2551, 0.9501, 0.5141], ["Si", 0.4453, 0.1836, 0.6114], ["O", 0.493, 0.5951, 0.041], ["O", 0.2075, 0.7053, 0.7236], ["O", 0.6401, 0.735, 0.5496], ["O", 0.1573, 0.3586, 0.6865], ["O", 0.8539, 0.5556, 0.2323], ["Si", 0.5179, 0.29, 0.2075], ["Si", 0.9864, 0.6422, 0.4981], ["Si", 0.676, 0.5307, 0.7715], ["O", 0.429, 0.6235, 0.8333], ["Si", 0.8643, 0.6829, 0.9927], ["O", 0.7617, 0.6753, 0.08], ["O", 0.4447, 0.3578, 0.1065], ["O", 0.6443, 0.6132, 0.8735], ["O", 0.4942, 0.9694, 0.064], ["Si", 0.5282, 0.654, 0.9296], ["O", 0.4668, 0.1699, 0.227], ["Si", 0.7598, 0.0289, 0.3107], ["Si", 0.7854, 0.9755, 0.0739], ["Si", 0.167, 0.1873, 0.2326], ["O", 0.0996, 0.8725, 0.1803], ["O", 0.5551, 0.4882, 0.7202], ["O", 0.539, 0.905, 0.461], ["O", 0.3046, 0.9096, 0.2571], ["O", 0.7967, 0.2971, 0.9768], ["Si", 0.6867, 0.3408, 0.0441], ["La", 0.4483, 0.5478, 0.2115], ["O", 0.3821, 0.209, 0.9516], ["Si", 0.8289, 0.3269, 0.8478], ["O", 0.5864, 0.3221, 0.9528], ["Si", 0.431, 0.4967, 0.7801], ["O", 0.0702, 0.7374, 0.4603], ["O", 0.1218, 0.0466, 0.6737], ["O", 0.2893, 0.6618, 0.2635], ["O", 0.2669, 0.2282, 0.315], ["Si", 0.9803, 0.5377, 0.2739], ["O", 0.7429, 0.4223, 0.8064], ["O", 0.9781, 0.7323, 0.0484], ["O", 0.0698, 0.6284, 0.2239], ["Si", 0.7621, 0.7076, 0.602], ["Si", 0.7352, 0.5725, 0.1681], ["O", 0.2953, 0.3554, 0.5017], ["O", 0.0331, 0.935, 0.9823], ["La", 0.7451, 0.2079, 0.579], ["O", 0.0039, 0.763, 0.7608], ["O", 0.4848, 0.8454, 0.6679], ["O", 0.3491, 0.4735, 0.6765], ["O", 0.853, 0.0602, 0.9932], ["Si", 0.8873, 0.8257, 0.7836], ["La", 0.0346, 0.2171, 0.6957], ["Si", 0.0836, 0.657, 0.7261], ["La", 0.4838, 0.9952, 0.2493], ["Si", 0.1967, 0.6247, 0.1721], ["Si", 0.0002, 0.8579, 0.0902], ["O", 0.9853, 0.5393, 0.4082], ["O", 0.0433, 0.1256, 0.8811], ["O", 0.8973, 0.5592, 0.9486], ["O", 0.4005, 0.1645, 0.482], ["Si", 0.1569, 0.0327, 0.5453], ["O", 0.6506, 0.0827, 0.3807], ["O", 0.513, 0.7873, 0.9408], ["Si", 0.4605, 0.9547, 0.746], ["O", 0.2591, 0.9222, 0.0303], ["O", 0.709, 0.4668, 0.0846], ["O", 0.0497, 0.0146, 0.4579], ["O", 0.4656, 0.0658, 0.6701], ["O", 0.0286, 0.594, 0.6195], ["La", 0.276, 0.7636, 0.8926], ["O", 0.3482, 0.2493, 0.6831], ["O", 0.5564, 0.9705, 0.8421], ["O", 0.7002, 0.0149, 0.5853], ["O", 0.7191, 0.3775, 0.5011], ["Si", 0.0053, 0.4889, 0.9064], ["O", 0.0234, 0.4185, 0.2237], ["O", 0.8017, 0.8091, 0.6812], ["Si", 0.6589, 0.97, 0.4703], ["O", 0.1844, 0.168, 0.5126], ["O", 0.8799, 0.9009, 0.1371], ["O", 0.2166, 0.6809, 0.0526], ["O", 0.2247, 0.487, 0.1594], ["O", 0.0768, 0.439, 0.0078], ["O", 0.94, 0.1971, 0.5124], ["O", 0.4261, 0.715, 0.49]]}, "structure_after_r2scan": {"lattice_angstrom": [[12.183, -0.269, 0.21], [-0.269, 12.299, -0.012], [0.21, -0.012, 11.315]], "sites_fractional": [["O", 0.6843, 0.9018, 0.9987], ["O", 0.3377, 0.9475, 0.8039], ["O", 0.8417, 0.6775, 0.4851], ["O", 0.6444, 0.2839, 0.1657], ["Si", 0.5547, 0.9103, 0.9703], ["Si", 0.9903, 0.1101, 0.4063], ["La", 0.6228, 0.4483, 0.4741], ["Si", 0.1255, 0.3984, 0.1218], ["O", 0.1616, 0.2735, 0.1139], ["O", 0.8371, 0.7619, 0.8984], ["O", 0.7256, 0.5934, 0.6569], ["Si", 0.9489, 0.0324, 0.9067], ["O", 0.6405, 0.5632, 0.278], ["O", 0.8353, 0.2489, 0.7512], ["La", 0.2403, 0.7772, 0.4484], ["Si", 0.2105, 0.9405, 0.156], ["La", 0.2339, 0.0823, 0.899], ["O", 0.7507, 0.9079, 0.3858], ["O", 0.5028, 0.3722, 0.3259], ["Si", 0.2879, 0.3587, 0.6471], ["O", 0.5644, 0.2661, 0.5871], ["Si", 0.517, 0.8001, 0.5442], ["O", 0.9063, 0.9553, 0.7981], ["Si", 0.448, 0.3087, 0.9735], ["O", 0.0695, 0.1683, 0.304], ["O", 0.8906, 0.0686, 0.3218], ["Si", 0.2906, 0.2335, 0.443], ["O", 0.7135, 0.0282, 0.184], ["O", 0.2103, 0.0771, 0.1505], ["O", 0.9549, 0.4028, 0.8291], ["O", 0.4055, 0.4103, 0.897], ["O", 0.0911, 0.5858, 0.8249], ["O", 0.2555, 0.954, 0.5155], ["Si", 0.4544, 0.1922, 0.6054], ["O", 0.4982, 0.6124, 0.0652], ["O", 0.2004, 0.715, 0.6782], ["O", 0.6393, 0.749, 0.5491], ["O", 0.17, 0.3466, 0.7082], ["O", 0.8529, 0.5207, 0.2241], ["Si", 0.5163, 0.2866, 0.2182], ["Si", 0.9709, 0.6416, 0.4867], ["Si", 0.6694, 0.5353, 0.7727], ["O", 0.4253, 0.6158, 0.8444], ["Si", 0.8728, 0.6857, 0.006], ["O", 0.7703, 0.6684, 0.1001], ["O", 0.4437, 0.3482, 0.1151], ["O", 0.638, 0.6214, 0.8752], ["O", 0.4897, 0.9495, 0.0847], ["Si", 0.5229, 0.659, 0.9372], ["O", 0.4732, 0.1651, 0.2351], ["Si", 0.7684, 0.0222, 0.3115], ["Si", 0.7735, 0.9718, 0.0703], ["Si", 0.1765, 0.187, 0.2202], ["O", 0.0839, 0.8961, 0.1913], ["O", 0.5531, 0.482, 0.7267], ["O", 0.5448, 0.9114, 0.4614], ["O", 0.2896, 0.9057, 0.2578], ["O", 0.7944, 0.3105, 0.9767], ["Si", 0.6794, 0.3437, 0.0416], ["La", 0.4376, 0.536, 0.2309], ["O", 0.3763, 0.201, 0.9482], ["Si", 0.83, 0.3477, 0.8426], ["O", 0.5823, 0.3112, 0.9488], ["Si", 0.4303, 0.4923, 0.789], ["O", 0.0588, 0.7334, 0.4456], ["O", 0.1406, 0.0583, 0.6925], ["O", 0.2792, 0.649, 0.2763], ["O", 0.2724, 0.2375, 0.303], ["Si", 0.9774, 0.5168, 0.2667], ["O", 0.746, 0.4404, 0.8077], ["O", 0.9811, 0.748, 0.0582], ["O", 0.0659, 0.6077, 0.2089], ["Si", 0.7569, 0.7094, 0.5904], ["Si", 0.7351, 0.5569, 0.1752], ["O", 0.2933, 0.3553, 0.5011], ["O", 0.0239, 0.9527, 0.984], ["La", 0.7439, 0.1984, 0.5788], ["O", 0.0144, 0.7761, 0.7643], ["O", 0.4824, 0.8521, 0.672], ["O", 0.3481, 0.4746, 0.6831], ["O", 0.8397, 0.0598, 0.9866], ["Si", 0.8934, 0.8242, 0.7834], ["La", 0.0321, 0.2242, 0.6904], ["Si", 0.0786, 0.6701, 0.7132], ["La", 0.4642, 0.995, 0.2738], ["Si", 0.1973, 0.6146, 0.1714], ["Si", 0.9903, 0.8737, 0.0966], ["O", 0.9764, 0.5308, 0.4081], ["O", 0.0272, 0.1362, 0.877], ["O", 0.9131, 0.5677, 0.9621], ["O", 0.4007, 0.1709, 0.4747], ["Si", 0.1644, 0.0368, 0.5531], ["O", 0.6742, 0.0823, 0.3979], ["O", 0.5048, 0.7883, 0.9313], ["Si", 0.4597, 0.9653, 0.7443], ["O", 0.2406, 0.9146, 0.0186], ["O", 0.6917, 0.4717, 0.0734], ["O", 0.0531, 0.014, 0.4727], ["O", 0.4711, 0.0744, 0.6635], ["O", 0.9988, 0.6062, 0.6221], ["La", 0.2744, 0.7663, 0.8814], ["O", 0.3625, 0.2564, 0.6855], ["O", 0.546, 0.9808, 0.8503], ["O", 0.7016, 0.0034, 0.6088], ["O", 0.7551, 0.3601, 0.483], ["Si", 0.0136, 0.5016, 0.9036], ["O", 0.028, 0.4022, 0.2232], ["O", 0.8143, 0.7971, 0.6755], ["Si", 0.6678, 0.9669, 0.4834], ["O", 0.1896, 0.1673, 0.5105], ["O", 0.8647, 0.9019, 0.1359], ["O", 0.2244, 0.6764, 0.0491], ["O", 0.2285, 0.4815, 0.1556], ["O", 0.0854, 0.4405, 0.9968], ["O", 0.9396, 0.1863, 0.5085], ["O", 0.4282, 0.724, 0.4836]]}, "run_times": ["r²SCAN and HSE06 on the channel's crystal in our DFT code (8 atoms): 44 s on 16 vCPUs (Intel Xeon).", "melt, quench and vibrations of the glass with PET-MAD, 6 runs (116 atoms): 2,178 to 2,872 s each on 4 vCPUs (AMD EPYC).", "r²SCAN relaxation of the glass in our DFT code, 6 runs (116 atoms): 149 to 492 s each on 16 vCPUs (AMD EPYC).", "levels of the glass in our DFT code, once with HSE06 and twice with dielectric-dependent PBE0, 6 runs (116 atoms): 288 to 485 s each on 16 vCPUs (AMD EPYC, Intel Xeon).", "melt and quench of the insulator on the channel with PET-MAD, 10 runs (249 atoms): 640 to 3,905 s each on 16 vCPUs (AMD EPYC, Intel Xeon).", "r²SCAN relaxation of the stack in our DFT code, 10 runs (249 atoms): 284 to 682 s each on 16 vCPUs (AMD EPYC, Intel Xeon)."]}